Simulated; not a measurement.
{"formula": "SrBi2O6", "space_group": "P-31m", "property": "an insulator's quasiparticle gap, as photoemission measures it", "method": {"name": "a repeat of G₀W₀, starting from the crystal as relaxed in r²SCAN", "program": "VASP 6.6.1", "settings": {"start": "r²SCAN"}, "as_run": ["G₀W₀ was repeated only on a coarser k-mesh and with the smaller bases, with no estimate of the repeat's own error. The corrections for finer meshes and for the largest basis are our DFT code's in both results, and are unchecked."], "by_quantity": ["band gap, least direct gap: G₀W₀ from r²SCAN"], "the_first_calculation_in_general": "One step of many-body perturbation theory corrects a starting functional's band edges for screened exchange and correlation. Excitons, phonons and spin–orbit coupling, which usually lower absorption edges, are left out. Started from r²SCAN it averaged 0.1 eV above 24 simple solids' measured gaps, and started from HSE06 0.3, scattering by 0.2. From r²SCAN, shallow filled d levels left gaps too narrow, by 1.4 eV in CuCl and 0.5 in ZnO, probably partly because our basis is incomplete. Our DFT code calculates the quasiparticle levels. Our own scripts extrapolate them in plane waves and k-points, interpolate the corrections onto the crystal's denser bands, and for heavy atoms may estimate spin–orbit coupling from its effect in r²SCAN."}, "caution": "Some of these results are doubtful; see the notes after them.", "structure": {"cell": {"a": 5.571, "c": 5.369}, "sites": [["Sr", "1a", 0, 0, 0], ["Bi", "2d", "1/3", "2/3", 0.5], ["O", "6k", 0.3706, 0, 0.2831]], "relaxed_in": "r²SCAN", "starting_structure": "a measured one from the Crystallography Open Database"}, "values": {"band_gap_by_G₀W₀_from_r²SCAN_in_eV": 3.14, "least_direct_gap_by_G₀W₀_from_r²SCAN_in_eV": 3.35, "excess_of_the_least_direct_gap_over_the_band_gap_by_G₀W₀_from_r²SCAN_in_eV": 0.21}, "notes_on_the_results": {"notes": ["VASP repeated G₀W₀ from r²SCAN on the ground state's structure, with its own PAW files, on 24 k-points. A band edge lies off that mesh, so the two codes are taken to differ there as they do on it. VASP also repeated the runs that extrapolate the basis, up to a cutoff of 165 eV in the screening, on a coarse mesh. The corrections for finer meshes and higher cutoffs are our DFT code's.", "Band gap by G₀W₀: 3.14 eV with VASP's runs in place of those of our DFT code, against 3.10 from our DFT code alone. The least direct gap is 3.35 eV, against 3.33.", "G₀W₀ was repeated only on a coarser k-mesh and with the smaller bases, with no estimate of the repeat's own error. The corrections for finer meshes and for the largest basis are our DFT code's in both results, and are unchecked."]}, "run_times": {"this_calculation": ["VASP, G₀W₀@r²SCAN quasiparticle energies with their ground state, 4 runs (9 atoms): from 52 s (3 k-points, 368 bands, 100 eV screening cutoff) to 6.4 min (24 k-points, 368 bands, 100 eV screening cutoff) on 16 vCPUs, summing to 10 min."]}}